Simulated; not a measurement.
{"formula": "BaZrSe3", "space_group": "C222_1", "property": "relaxed structure and formation energy", "method": {"name": "r²SCAN+rVV10", "program": "dft"}, "notes": ["The hull is built from a list of measured and predicted phases of these elements, in the same method. Most of those were relaxed by a learned potential and then loosely by DFT, which in a few left the potential's cell as it was.", "In our tests the cohesive energies of 22 transition metals missed by 0.4 eV per atom on average, and a compound carries its elements' errors in proportion.", "A label such as Se1 counts that element's sites, in the structure's order.", "The formation energy is relative to bcc Ba, ω-Zr (lower in r²SCAN+rVV10 than its usual form) and trigonal Se."], "caution": "Some of these results are doubtful; see the notes after them.", "values": {"formation_energy_eV_per_atom": -1.889, "energy_above_hull_meV_per_atom": 74, "cohesive_energy_eV_per_atom": 5.15, "band_gap_eV": 0.0, "states_at_fermi_level_per_eV_per_atom": 0.02, "unenhanced_sommerfeld_coefficient_mJ_per_K2_per_mol_of_atoms": 0.05, "density_g_per_cm3": 5.47, "volume_Å3_per_atom": 28.27, "magnetic_order": "none", "dimensions_of_bonding": 3, "is_polar": false, "nearest_neighbours_Å": {"Zr–Se": 2.59, "Ba–Se": 3.56}, "neighbours": {"Ba": "12 Se at 3.56 to 3.83 Å [BaSe₁₂ anticuboctahedron]", "Zr": "6 Se (2 at 2.59, 2 at 2.68 and 2 at 2.78 Å) and 2 Zr at 3.21 Å [ZrSe₆ octahedron, angles 83 to 100°]", "Se1": "2 Zr at 2.68 Å (74° apart) and 4 Ba (2 at 3.58 and 2 at 3.74 Å)", "Se2": "2 Zr at 2.59 and 2.78 Å (73° apart) and 4 Ba at 3.56 to 3.83 Å"}, "lowest_mixture_of_other_formulas": [{"formula": "Ba15Zr14Se42", "space_group": "R-3c", "share_of_atoms": 0.947, "formation_energy_eV_per_atom": -1.967, "structure_is_from": "the Materials Project"}, {"formula": "ZrSe3", "space_group": "P2_1/m", "share_of_atoms": 0.053, "formation_energy_eV_per_atom": -1.243, "structure_is_from": "the Materials Project"}], "energy_above_that_mixture_meV_per_atom": 39}, "structure": {"cell": {"a": 7.167, "b": 12.399, "c": 6.363}, "sites": [["Ba", "4b", 0, 0.1689, 0.25], ["Zr", "4a", 0.5289, 0, 0], ["Se", "4b", 0, 0.6728, 0.25], ["Se", "8c", 0.2393, 0.0866, 0.7639]], "relaxed_in": "r²SCAN+rVV10", "before_relaxation": {"source": "a calculated one from the Alexandria database", "space_group": "C222_1", "cell": {"a": 7.256, "b": 12.541, "c": 6.413}, "sites": [["Ba", "4b", 0, 0.171, 0.25], ["Zr", "4a", 0.537, 0, 0], ["Se", "4b", 0, 0.6722, 0.25], ["Se", "8c", 0.2392, 0.0861, 0.7683]]}}, "notes_on_the_results": {"notes": ["DFT reaches this structure both by itself and after a learned potential has taken the relaxation's first steps. No distortion of lower symmetry was looked for, except any that an order of spins or orbitals brings, so the crystal may be unstable against one.", "The states at the Fermi level are averaged over about 0.1 eV. Its bands overlap so little that this average may be what gives it most of them, so they and the Sommerfeld coefficient are only rough.", "Through its 12 Se, Ba shares faces with 8 Ba and 6 Zr, and corners with 6 Ba and 6 Zr. Through its 6 Se, Zr shares faces with 6 Ba and 2 Zr, and corners with 6 Ba.", "The crystal lies 74 meV per atom above another structure of this formula, one from the Materials Project in space group Pnma. That structure has a formation energy of −1.963 eV per atom and 27.3 Å³ per atom, and is listed with 20 atoms in its primitive cell. On its own mesh of k-points, that structure's gap is 0.6 eV in r²SCAN+rVV10 (a full calculation, which looks between those k-points, may find it up to 1 eV narrower, or closed).", "No lower state came from starting with parallel spins.", "Any gap is under 0.05 eV, as the valence and conduction bands touch or nearly do.", "Its bands, in r²SCAN+rVV10, touch or overlap only slightly, and that functional can close a real gap."], "on_the_method": {"known_error": "On compounds with a large volume per atom in our tests, it missed measured formation enthalpies by 0.06 eV per atom and volumes by 1.7% on average. Its competing phases and elements may have used any of our builds. Put on one zero, their energies agreed within 0.13 meV per atom in nine of ten, but about one magnetic run in fifty ended in another state."}}, "run_times": {"relaxation_and_ground_state": ["The learned potential PET-MAD, first guess at the structure, which DFT may not use (10 atoms): 17 s on 4 vCPUs (AMD EPYC).", "r²SCAN+rVV10 single point, 5 runs (10 atoms): from 18 s (120 k-points, light settings) to 45 s (192 k-points) on 4 vCPUs, summing to 2.6 min.", "r²SCAN+rVV10 single point, 3 runs (10 atoms): from 6 s (120 k-points, spin-polarised, light settings) to 10 s (336 k-points) on 16 vCPUs (AMD EPYC), summing to 22 s.", "r²SCAN+rVV10 relaxation, 2 runs (10 atoms): 9 s (75 k-points, 5 steps) and 12 s (72 k-points, 8 steps) on 16 vCPUs (AMD EPYC).", "r²SCAN+rVV10 single point with band energies, 4 runs (10 atoms, 180 k-points): from 12 s (bands at 138 k-points) to 19 s (bands at 434 k-points) on 16 vCPUs, summing to 61 s.", "r²SCAN+rVV10 single point with band energies (10 atoms, 180 k-points, bands at 7 k-points): 37 s on 4 vCPUs (Intel Xeon).", "Together these used 42 vCPU-minutes."]}}